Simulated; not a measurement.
{"series": "Light impurities in MoP, between the sites", "what_changes": "the guest", "about": "These values are gathered from the members' own records, and the series may have further members that aren't given here. A pair of members is compared in the methods that have both. The methods disagree on it if two put it in opposite orders, each by more than any stated margin, and it's otherwise too close to tell if one is within that margin. Signs are counted likewise. A percentage is null where the mean size is within the margin. Agreement between methods doesn't show that they're right.", "quantities": [{"quantity": "the static solution energy from the guest's element, in eV", "methods_and_checks": ["Calculated in VASP, in an ideal crystal, at r²SCAN's structures, which began from learned potentials' searches. The other methods are single points. We found no sound measurement for this sort of guest and host, so these values are unchecked."], "members": [{"member": "H", "note": "The guest's element is taken as H₂ gas.", "r²SCAN": 0.5, "r²SCAN+rVV10": 0.47, "PBEsol": 0.39, "RPBE": 0.67}, {"member": "B", "note": "The guest's element is taken as α-rhombohedral B.", "r²SCAN": 2.47, "r²SCAN+rVV10": 2.45, "PBEsol": 2.31, "RPBE": 2.36}, {"member": "C", "note": "The guest's element is taken as diamond, which is not its standard state.", "r²SCAN": 3.93, "r²SCAN+rVV10": 3.94, "PBEsol": 3.82, "RPBE": 3.69}, {"member": "N", "note": "The guest's element is taken as N₂ gas.", "r²SCAN": 2.49, "r²SCAN+rVV10": 2.45, "PBEsol": 2.5, "RPBE": 2.87}, {"member": "O", "note": "The guest's element is taken as O₂ gas.", "r²SCAN": 0.24, "r²SCAN+rVV10": 0.14, "PBEsol": 0.31, "RPBE": 0.78}, {"member": "F", "note": "The guest's element is taken as F₂ gas.", "r²SCAN": 0.58, "r²SCAN+rVV10": 0.52, "PBEsol": 1.13, "RPBE": 1.37}, {"member": "Cl", "note": "The guest's element is taken as Cl₂ gas.", "r²SCAN": 6.42, "r²SCAN+rVV10": 6.29, "PBEsol": 6.25, "RPBE": 6.62}], "agreement": {"margin": 0.03, "all methods": {"on_each_member's_sign": {"agree": 7, "disagree": 0}, "on_each_pair's_order": {"agree": 19, "disagree": 1, "too_close_to_tell": 1}}, "r²SCAN+rVV10 against r²SCAN": {"on_each_member's_sign": {"agree": 7, "disagree": 0}, "on_each_pair's_order": {"agree": 20, "disagree": 0, "too_close_to_tell": 1}, "mean_difference": -0.0529, "mean_absolute_difference_as_percent_of_the_mean_size": 2.3, "mean_absolute_difference_in_changes_between_members_as_percent_of_their_mean_size": 2.2}, "PBEsol against r²SCAN": {"on_each_member's_sign": {"agree": 7, "disagree": 0}, "on_each_pair's_order": {"agree": 20, "disagree": 0, "too_close_to_tell": 1}, "mean_difference": 0.0114, "mean_absolute_difference_as_percent_of_the_mean_size": 7.1, "mean_absolute_difference_in_changes_between_members_as_percent_of_their_mean_size": 10.0}, "RPBE against r²SCAN": {"on_each_member's_sign": {"agree": 7, "disagree": 0}, "on_each_pair's_order": {"agree": 19, "disagree": 1, "too_close_to_tell": 1}, "mean_difference": 0.247, "mean_absolute_difference_as_percent_of_the_mean_size": 14.6, "mean_absolute_difference_in_changes_between_members_as_percent_of_their_mean_size": 16.8}}}, {"quantity": "the static migration barrier in the easiest direction, in eV", "methods_and_checks": [{"for": ["H"], "about": "Calculated in VASP, in an ideal crystal, at r²SCAN's structures, which began from learned potentials' searches. The other methods are single points. A check against measurements of hydrogen in compounds had too few cases for a verdict."}, {"for": ["B", "C", "N", "O"], "about": "Calculated in VASP, in an ideal crystal, at r²SCAN's structures, which began from learned potentials' searches. The other methods are single points. A check against measurements of B, C, N or O in compounds had too few cases for a verdict."}, {"for": ["F", "Cl"], "about": "Calculated in VASP, in an ideal crystal, at r²SCAN's structures, which began from learned potentials' searches. The other methods are single points. We found no sound measurement for this sort of guest and host, so these values are unchecked."}], "members": [{"member": "H", "r²SCAN": 1.44, "r²SCAN+rVV10": 1.44, "PBEsol": 1.28, "RPBE": 1.29}, {"member": "B", "note": "With vacancies in equilibrium, r²SCAN has at most about 10^-9 of the guests as interstitials at 400 °C.", "r²SCAN": 0.82, "r²SCAN+rVV10": 0.84, "PBEsol": 0.85, "RPBE": 0.74}, {"member": "C", "note": "With vacancies in equilibrium, r²SCAN has at most about 10^-12 of the guests as interstitials at 400 °C.", "r²SCAN": 1.07, "r²SCAN+rVV10": 1.12, "PBEsol": 1.25, "RPBE": 1.07}, {"member": "N", "note": "With vacancies in equilibrium, r²SCAN has at most about 10^-3 of the guests as interstitials at 400 °C.", "r²SCAN": 2.27, "r²SCAN+rVV10": 2.25, "PBEsol": 2.06, "RPBE": 2.03}, {"member": "O", "r²SCAN": 2.33, "r²SCAN+rVV10": 2.38, "PBEsol": 2.25, "RPBE": 2.12}, {"member": "F", "r²SCAN": 2.64, "r²SCAN+rVV10": 2.66, "PBEsol": 2.22, "RPBE": 2.19}, {"member": "Cl", "note": "With vacancies in equilibrium, r²SCAN has at most about 10^-26 of the guests as interstitials at 400 °C. Its own record lists a doubt.", "r²SCAN": 2.64, "r²SCAN+rVV10": 2.73, "PBEsol": 2.55, "RPBE": 2.46}], "agreement": {"margin": 0.03, "all methods": {"on_each_member's_sign": {"agree": 7, "disagree": 0}, "on_each_pair's_order": {"agree": 18, "disagree": 0, "too_close_to_tell": 3}}, "r²SCAN+rVV10 against r²SCAN": {"on_each_member's_sign": {"agree": 7, "disagree": 0}, "on_each_pair's_order": {"agree": 20, "disagree": 0, "too_close_to_tell": 1}, "mean_difference": 0.03, "mean_absolute_difference_as_percent_of_the_mean_size": 1.9, "mean_absolute_difference_in_changes_between_members_as_percent_of_their_mean_size": 4.8}, "PBEsol against r²SCAN": {"on_each_member's_sign": {"agree": 7, "disagree": 0}, "on_each_pair's_order": {"agree": 18, "disagree": 0, "too_close_to_tell": 3}, "mean_difference": -0.107, "mean_absolute_difference_as_percent_of_the_mean_size": 8.9, "mean_absolute_difference_in_changes_between_members_as_percent_of_their_mean_size": 24.9}, "RPBE against r²SCAN": {"on_each_member's_sign": {"agree": 7, "disagree": 0}, "on_each_pair's_order": {"agree": 20, "disagree": 0, "too_close_to_tell": 1}, "mean_difference": -0.187, "mean_absolute_difference_as_percent_of_the_mean_size": 9.9, "mean_absolute_difference_in_changes_between_members_as_percent_of_their_mean_size": 18.2}}}, {"quantity": "log₁₀ of a lone interstitial's diffusivity in m²/s, in the fastest direction at 400 °C, by transition-state theory with the guest's own vibrations", "methods_and_checks": [{"for": ["H"], "about": "Calculated in VASP, in an ideal crystal, at r²SCAN's structures, which began from learned potentials' searches. The other methods are single points. A check against measurements of hydrogen in compounds had too few cases for a verdict."}, {"for": ["B", "C", "N", "O"], "about": "Calculated in VASP, in an ideal crystal, at r²SCAN's structures, which began from learned potentials' searches. The other methods are single points. A check against measurements of B, C, N or O in compounds had too few cases for a verdict."}, {"for": ["F", "Cl"], "about": "Calculated in VASP, in an ideal crystal, at r²SCAN's structures, which began from learned potentials' searches. The other methods are single points. We found no sound measurement for this sort of guest and host, so these values are unchecked."}], "members": [{"member": "H", "r²SCAN": -16.2, "r²SCAN+rVV10": -16.2, "PBEsol": -15.0, "RPBE": -15.1}, {"member": "B", "note": "With vacancies in equilibrium, r²SCAN has at most about 10^-9 of the guests as interstitials at 400 °C.", "r²SCAN": -12.4, "r²SCAN+rVV10": -12.6, "PBEsol": -12.6, "RPBE": -11.8}, {"member": "C", "note": "With vacancies in equilibrium, r²SCAN has at most about 10^-12 of the guests as interstitials at 400 °C.", "r²SCAN": -14.7, "r²SCAN+rVV10": -14.9, "PBEsol": -15.9, "RPBE": -14.6}, {"member": "N", "note": "With vacancies in equilibrium, r²SCAN has at most about 10^-3 of the guests as interstitials at 400 °C.", "r²SCAN": -22.9, "r²SCAN+rVV10": -22.8, "PBEsol": -21.4, "RPBE": -21.1}, {"member": "O", "r²SCAN": -23.1, "r²SCAN+rVV10": -23.4, "PBEsol": -22.3, "RPBE": -21.4}, {"member": "F", "r²SCAN": -25.1, "r²SCAN+rVV10": -25.3, "PBEsol": -22.0, "RPBE": -21.7}, {"member": "Cl", "note": "With vacancies in equilibrium, r²SCAN has at most about 10^-26 of the guests as interstitials at 400 °C. Its own record lists a doubt.", "r²SCAN": -25.5, "r²SCAN+rVV10": -25.9, "PBEsol": -24.5, "RPBE": -23.8}], "agreement": {"margin": 0.3, "all methods": {"on_each_member's_sign": {"agree": 7, "disagree": 0}, "on_each_pair's_order": {"agree": 18, "disagree": 1, "too_close_to_tell": 2}}, "r²SCAN+rVV10 against r²SCAN": {"on_each_member's_sign": {"agree": 7, "disagree": 0}, "on_each_pair's_order": {"agree": 20, "disagree": 0, "too_close_to_tell": 1}, "mean_difference": -0.171, "mean_absolute_difference_as_percent_of_the_mean_size": 1.0, "mean_absolute_difference_in_changes_between_members_as_percent_of_their_mean_size": 3.1}, "PBEsol against r²SCAN": {"on_each_member's_sign": {"agree": 7, "disagree": 0}, "on_each_pair's_order": {"agree": 18, "disagree": 1, "too_close_to_tell": 2}, "mean_difference": 0.886, "mean_absolute_difference_as_percent_of_the_mean_size": 6.4, "mean_absolute_difference_in_changes_between_members_as_percent_of_their_mean_size": 24.9}, "RPBE against r²SCAN": {"on_each_member's_sign": {"agree": 7, "disagree": 0}, "on_each_pair's_order": {"agree": 19, "disagree": 0, "too_close_to_tell": 2}, "mean_difference": 1.49, "mean_absolute_difference_as_percent_of_the_mean_size": 7.4, "mean_absolute_difference_in_changes_between_members_as_percent_of_their_mean_size": 19.3}}}]}